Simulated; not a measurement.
{"formula": "CuP2Se", "space_group": "Pbca", "property": "effective masses", "method": {"name": "r²SCAN+rVV10 without spin–orbit coupling or phonons, as the bare bands' conductivity masses, averaged over each edge's carriers at 300 K", "program": "The DFT code and BoltzTraP2 26.3.1"}, "notes": ["The layers lie in the ab plane.", "A carrier's mass is the harmonic mean over directions.", "The distance to the next band is the least at one k-point, among the states within 0.1 eV of the edge.", "Coordinates of k are in the reciprocal axes of the conventional cell.", "The remaining notes are on the crystal's structure and ground state.", "r²SCAN+rVV10 puts Cu's and Ag's filled d levels too high, so such a compound's gap is typically 0.6 to 1.1 eV too narrow, and can close."], "caution": "Some of these results are doubtful; see the notes after them.", "values": {"electron_mass_mₑ": 0.64, "electron_masses_by_direction_mₑ": {"along a": 0.48, "along c": 0.71, "along b": 0.82}, "electron_mass_within_layers_mₑ": 0.61, "electron_density_of_states_mass_mₑ": 1.7, "effective_density_of_conduction_states_at_300_K_per_cm3": 5.4e+19, "conduction_bottom_at": "near k = (0.28, 0, 0)", "distance_to_the_next_conduction_band_eV": 0.0, "hole_mass_mₑ": 0.8, "hole_masses_by_direction_mₑ": {"along c": 0.48, "along a": 0.8, "along b": 2.4}, "hole_mass_within_layers_mₑ": 1.2, "hole_density_of_states_mass_mₑ": 1.4, "effective_density_of_valence_states_at_300_K_per_cm3": 4e+19, "valence_top_at": "near k = (0.4, 0, 0)", "distance_to_the_next_valence_band_eV": 0.0}, "structure": {"cell": {"a": 5.596, "b": 6.492, "c": 16.638}, "sites": [["Cu", "8c", 0.1613, 0.0742, 0.1205], ["P", "8c", 0.1975, 0.7161, 0.4072], ["P", "8c", 0.1959, 0.52, 0.996], ["Se", "8c", 0.0095, 0.7447, 0.6807]], "relaxed_in": "r²SCAN+rVV10", "starting_structure": "a calculated one from the Materials Cloud three-dimensional crystals database, as copied in the data set Massive Atomic Diversity"}, "ground_state": {"method": "r²SCAN+rVV10", "program": "dft", "energy_above_hull_meV_per_atom": 0, "magnetic_order": "none"}, "notes_on_the_results": {"notes": ["The gap of these bands, 0.86 eV, is well under HSE06's with spin–orbit coupling, 1.46, so their edges may be other states than the real ones, or have other shapes."], "on_the_method": {"known_error": "These bands' gap is far from HSE06's, which our tests don't cover, and a light band's mass can then be off by a factor of two or more."}}, "run_times": {"this_property": ["r²SCAN+rVV10 single point with band energies, 7 runs (32 atoms, 40 k-points): from 13 s (bands at 2 k-points) to 78 s (bands at 320 k-points) on 16 vCPUs (AMD EPYC), summing to 6.1 min.", "BoltzTraP2, band interpolation and Boltzmann transport (32 atoms, 10 bands, 652 irreducible k-points): 9 s on 4 vCPUs (Intel Xeon).", "Together these used 98 vCPU-minutes."]}}